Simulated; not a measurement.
{"formula": "RbNaMnCl4", "space_group": "P2_1/m", "property": "magnetocrystalline anisotropy and orbital moments", "method": {"name": "r²SCAN with spin–orbit coupling, in the projected form, by second variation", "program": "dft", "known_error": "On insulators with first-row d³ or high-spin d⁵ ions in our tests, it missed the measured anisotropy by up to 0.35 meV per magnetic atom. On eight of those in the DFT code, second variation missed by up to 0.13 meV, which was half of that crystal's measured value, and gave the wrong sign for one with a tiny anisotropy. r²SCAN has no unique form for spins that can tilt. On 60 random magnets with small cells, in the DFT code but with older PAW data and coarser k-meshes, the spin–orbit part in its multicollinear form, which we trust less, differed from the projected form's by a median of 21%, and had the other sign for 6. In the projected form, second variation came within 10% of self-consistent runs for 56 of the 58 of those that had both."}, "notes": ["These values belong to the calculated collinear order, which may well not be the real one, and another order would have others.", "The anisotropy is for 0 K, and includes the dipolar energy. We haven't tested the orbital moments against measurements.", "An element's sites are numbered as they come in the structure.", "The remaining notes are on the crystal's structure and ground state.", "In our tests on five chlorides and bromides, the gap in r²SCAN with a U was up to 1.5 eV too narrow.", "r²SCAN+U+rVV10 can choose the wrong magnetic order, or give one to a crystal that really has none."], "caution": "Some of these results are doubtful; see the notes after them.", "values": {"anisotropy_constant_MJ_per_m3": 0.024, "anisotropy_energy_meV_per_magnetic_atom": 0.03, "easy_axis": "b", "hard_axis": "[0.78 0 1]", "direction_is_clear_of_the_known_error": false, "orbital_moments_μB": {"spins along b": {"Mn": 0.005}, "spins along [1 0 −0.30]": {"Mn": 0.005}}}, "structure": {"cell": {"a": 6.776, "b": 6.932, "c": 8.673, "beta": 107.19}, "sites": [["Rb", "2e", 0.239, 0.25, 0.0523], ["Na", "2e", 0.2127, 0.25, 0.5527], ["Mn", "2e", 0.7618, 0.25, 0.6671], ["Cl", "2e", 0.5264, 0.25, 0.4099], ["Cl", "2e", 0.5819, 0.25, 0.8608], ["Cl", "4f", -0.0072, 0.496, 0.2843]], "relaxed_in": "r²SCAN+U+rVV10 (U = 1.7 eV on Mn)", "starting_structure": "a calculated one from the Alexandria database"}, "ground_state": {"method": "r²SCAN+U+rVV10", "program": "dft", "energy_above_hull_meV_per_atom": 78, "magnetic_order": "antiferromagnetic"}, "notes_on_the_results": {"notes": ["In the calculated order, spins are opposed in all of the Mn–Mn pairs at 5.19 Å and in all at 6.03 Å. The real crystal's pattern can be another.", "Spin–orbit coupling is added to the collinear state by second variation. In r²SCAN the spin moments within atomic spheres are Mn ±4.24, Cl1 ±0.04, Cl2 ±0.05, Cl3 ±0.05 μB. This calculation leaves out the U, so its moments and gap differ from the ground state's. Without spin–orbit coupling, and on a rough k-mesh, the gap is about 3.9 eV.", "The easiest direction comes out as b. Spins along [1 0 −0.30] cost 0.0295 meV per magnetic atom more, and along [0.78 0 1], the hardest, 0.0501. The barrier between the first two is K = 0.0243 MJ/m³. K is less than semilocal functionals usually miss by in an insulator, so which direction is easier isn't settled.", "In meV per magnetic atom, the energy along [1 0 −0.30] less that along b is made of +0.0372 from spin–orbit coupling in second variation and −0.0077 from the dipolar fields between the atoms (without a sample's shape). Half the change in each element's spin–orbit energy is Rb −0.0009, Na +0.0000, Mn +0.0221, Cl +0.0157. That splits what two elements cause together equally between them, and would add up to the first part if second order were exact.", "Orbital moments are means over a site's atoms, projected on orthogonalised (Löwdin) atomic orbitals, in second variation, and positive where parallel to the atom's spin.", "The dipolar part is summed over the spin density of the run without spin–orbit coupling. It leaves out each atom's field on itself, taking an atom to be all the points that lie nearest to it. With touching spheres as the atoms, it would be −0.0038 meV per magnetic atom, in place of −0.0077.", "In its projected form, r²SCAN sees the spin density only along the direction that is being tested, so a tilt of the spins away from that direction has no exchange field.", "The finest k-mesh has 192 points, with a smearing of 0.05 eV. The directions are compared by their free energies at that smearing. The PAW data and the cutoff, of 528 eV, are the defaults of the DFT code."]}, "run_times": {"this_property": ["r²SCAN single point (14 atoms, 24 k-points, spin-polarised): 45 s on 4 vCPUs (Intel Xeon).", "NumPy and SciPy, dipolar sum over the spin density: 29 s on 4 vCPUs (Intel Xeon).", "r²SCAN single point with force-theorem magnetic anisotropy, continued from the converged state, 2 runs (14 atoms, 24 k-points, spin-polarised): 2.0 min and 5.7 min (192-point k-mesh for the non-self-consistent bands) on 4 vCPUs (Intel Xeon).", "Together these used 36 vCPU-minutes."]}}